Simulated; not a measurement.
{"formula": "Sr2SnS3F2", "space_group": "Pnma", "property": "relaxed structure and ground state", "method": {"name": "SCAN", "program": "VASP 6.6.1", "in_general": "The crystal is relaxed with density functional theory in VASP, a plane-wave PAW code, using SCAN, a meta-GGA functional, with spin. DFT starts from a learned potential's guess (PET-MAD or PET-OMat) where that lies near the starting structure, and from the starting structure too where the guess goes far. A few collinear magnetic orders are tried wherever a moment survives, and the relaxation keeps the starting symmetry unless such an order lowers it. All this is at 0 K, for perfectly ordered crystals, without zero-point energy, spin–orbit coupling, a Hubbard U or long-range dispersion forces. VASP gives the energies, forces and stresses, and our own optimiser moves the atoms and the cell, with the stress corrected for the finite cutoff."}, "values": {"volume_Å3_per_atom": 20.72, "density_g_per_cm3": 4.29, "formation_energy_eV_per_atom": -2.412, "band_gap_eV": 2.46, "least_direct_gap_eV": 2.46, "magnetic_order": "none"}, "structure": {"cell": {"a": 5.936, "b": 18.824, "c": 5.934}, "sites": [["Sr", "8d", 0.247, 0.0732, -0.0026], ["Sn", "4c", 0.3438, 0.25, 0.5708], ["S", "4c", 0.2533, 0.25, -0.0223], ["S", "8d", 0.2567, 0.6323, -0.0136], ["F", "8d", 0.0008, 0.4997, 0.2526]], "relaxed_in": "SCAN", "starting_structure": "a measured one from the Crystallography Open Database", "before_relaxation": {"space_group": "Pnma", "cell": {"a": 5.936, "b": 18.842, "c": 5.949}, "sites": [["Sr", "8d", 0.247, 0.0736, 0.002], ["Sn", "4c", 0.335, 0.25, 0.553], ["S", "4c", 0.245, 0.25, 0.001], ["S", "8d", 0.246, 0.6338, 0.006], ["F", "8d", 0.027, 0.503, 0.232]]}}, "measured": ["Measured at an unlisted temperature: a = 5.936 Å, b = 18.842 Å and c = 5.949 Å (Inorganic Chemistry 45, 917, 2006; COD 4343867). The relaxed volume is 0.3% smaller. In the measured cell, the relaxed fractional coordinates put every atom within 0.21 Å of its measured place."], "notes_on_the_results": {"notes": ["Relaxed Sr₂SnS₃F₂: space group Pnma, 32 atoms in the primitive cell, 20.72 Å³ per atom, 4.29 g/cm³", "Neighbours: Sr has 4 F (1 at 2.50, 2 at 2.51 and 1 at 2.52 Å) and 5 S at 3.11 to 3.33 Å [1 more S at 3.87 Å]. Sn has 4 S (2 at 2.35, 1 at 2.45 and 1 at 2.47 Å) [SnS₄, with angles of 99, 103, 109 and 141°]. S1 has 2 Sn at 2.45 and 2.47 Å (96° apart) and 2 Sr at 3.33 Å. S2 has 1 Sn at 2.35 Å and 4 Sr at 3.11 to 3.23 Å. F has 4 Sr (1 at 2.50, 2 at 2.51 and 1 at 2.52 Å). The shortest Sn–Sn distance is 3.65 Å.", "DFT ends in this structure both from the starting structure and from a learned potential's guess.", "Formation energy: −2.412 eV per atom, from fcc Sr (space group Fm-3m, ferromagnetic in SCAN, unlike the real metal), grey Sn (space group Fd-3m), orthorhombic S₈ (space group Fddd) and F₂ molecules.", "Magnetism: no moments survive from a start with parallel spins.", "Band gap (SCAN): 2.46 eV, direct, at Γ."]}, "run_times": {"this_calculation": ["The learned potential PET-MAD, first guess at the structure, which DFT may not use (32 atoms): 13 s on 4 vCPUs (Intel Xeon).", "VASP, SCAN single point, 2 runs (32 atoms, 9 k-points, spin-polarised, light settings): 23 to 30 min each on 4 vCPUs (AMD EPYC).", "VASP, SCAN single point (32 atoms, 32 k-points): 33 min on 16 vCPUs (AMD EPYC).", "The learned potential PET-OMat, finite-difference Hessian to precondition DFT's relaxation, 2 runs (32 atoms): 12 to 13 s each on 4 vCPUs (AMD EPYC).", "VASP, SCAN relaxation, 2 runs (32 atoms, 9 k-points): 17 min (4 steps) and 51 min (10 steps) on 16 vCPUs (AMD EPYC).", "VASP, SCAN single point with band energies (32 atoms, 16 k-points, bands at 52 k-points): 49 min on 16 vCPUs (AMD EPYC).", "Together these used 43 vCPU-hours."]}}